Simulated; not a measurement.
{"formula": "BaSrAu4", "space_group": "Immm", "property": "electric field gradients and quadrupole couplings", "method": {"name": "r²SCAN", "program": "dft", "known_error": "These runs use's own PAW data, which differ from the ground state's."}, "notes": ["The gradients are for atoms at rest. Vzz is the tensor's principal value of largest size. A coupling is the size of eQVzz/h, for the isotope's tabulated quadrupole moment Q (Stone, IAEA, INDC(NDS)-0833, 2021).", "Spin–orbit coupling is left out, which can move the gradients at and beside Au. In our tests it moved some heavy elements' by next to nothing, and Bi's in Bi₂Se₃ by over half."], "caution": "Some of these results are doubtful; see the notes after them.", "structure": {"cell": {"a": 4.762, "b": 8.125, "c": 8.353}, "sites": [["Ba", "2a", 0, 0, 0], ["Sr", "2d", 0.5, 0, 0.5], ["Au", "8l", 0, 0.24, 0.3344]], "relaxed_in": "r²SCAN", "starting_structure": "a calculated one from the Alexandria database"}, "values": {"sites": {"Ba": {"Vzz_1e21_V_per_m2": 1.38, "asymmetry": 0.37, "isotope": "137Ba", "quadrupole_coupling_size_MHz": 7.88, "highest_NQR_line_MHz": 4.03}, "Sr": {"Vzz_1e21_V_per_m2": -1.1, "asymmetry": 0.69, "isotope": "87Sr", "quadrupole_coupling_size_MHz": 8.14, "highest_NQR_line_MHz": 1.3}, "Au": {"Vzz_1e21_V_per_m2": 26.8, "asymmetry": 0.07, "Vzz_axis": "at 83° to its shortest bond (to Au)", "isotope": "197Au", "quadrupole_coupling_size_MHz": 354, "highest_NQR_line_MHz": 177}}}, "ground_state": {"method": "r²SCAN", "program": "dft", "energy_above_hull_meV_per_atom": 8, "magnetic_order": "none"}, "notes_on_the_results": {"notes": ["Among the atoms of Au, Vzz lies along 2 different directions.", "By Löwdin's projections in the DFT code, Au's d orbitals hold 9.75 electrons, and dxy + dx²−y² − (dxz + dyz)/2 − dz² is −0.01, with z along the axis of Vzz. These counts move charge from anions to cations, so they compare only between sites with like neighbours, and to about 0.03 electron. A positive imbalance makes Vzz more positive, but uneven p orbitals, which aren't counted, often outweigh it.", "The gradient at Au is less sure than the known error says. Those of linear gold(I) were 11 to 38% too small, and those of square-planar gold(III) up to 1.9 mm/s off, most of all where the measured one is near zero.", "At Ba and Sr, a coarser mesh of k-points may change the gradient by up to a quarter, or by 0.04 × 10²¹ V/m² where it is small.", "The remaining notes are on the crystal's structure and ground state.", "Another structure of this formula, one built by analogy with a form of BaCaAu₄, in space group P6/mmm, lies 6 meV per atom below the crystal."]}, "run_times": {"this_property": ["r²SCAN single point with electric field gradients (6 atoms, 2,560 k-points): 1.8 min on 4 vCPUs (Intel Xeon).", "r²SCAN single point with electric field gradients on a coarser k-mesh as a check (6 atoms, 1,215 k-points): 45 s on 4 vCPUs (Intel Xeon).", "r²SCAN single point (6 atoms, 540 k-points): 24 s on 4 vCPUs (AMD EPYC).", "Together these used 12 vCPU-minutes."]}}